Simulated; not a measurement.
{"formula": "La5Zn2N2", "space_group": "Ima2", "property": "orbital make-up of the electronic states", "method": {"name": "r²SCAN+rVV10, with Löwdin's projections of the states", "program": "our DFT code", "known_error": "In our tests on 61 crystals, our DFT code and VASP agreed within 0.05 eV on a centre and 1 point on a share nine times in ten, but another choice of orbitals often changes a share by 10 to 60% of itself, and typically moves a centre by 0.1 eV, or by 0.3 for an early metal's d and 0.7 for a metal's p."}, "notes": ["Our DFT code projects the states on free atoms' orbitals, made orthogonal by Löwdin's method, and our own script averages over energy, so counts and shares are approximate.", "A shell's centre is the mean energy of the middle 80% of its filled states, over all its element's atoms, and its marks are the means around their 10% and 90% points. Its count includes its share of the bonds, so a formally empty shell has one too.", "What a shell has below the lowest energy that is counted, as in the 2s bands of N, O and F, is left out, so its count can be short.", "In our tests against measurement (in arXiv:1505.05245 and arXiv:2007.11150), r²SCAN put the d states of Zn and Cd 1.6 to 3.2 eV too high.", "Energies are from the Fermi level, and states are counted down to −12 eV, or −17 for Zn 3d. A shell may have gaps between its marks, so its centre is a mean and needn't be a level. Weight in a distant band can pull a mark far out, and the centre too.", "Densities of states are of both spins, and are converged to about 5%, except beside narrow peaks and in dips. Those at the Fermi level are averaged over about 0.1 eV, so beside a steep edge they take in its tail.", "The rest of the states lies in shells that aren't named, such as most elements' outer s, or in no orbital, as between the atoms. Most metals' empty p shells aren't projected on, so their neighbours' counts and shares take in part of that weight.", "The d shell of La is wide enough to take in part of the neighbours' states, so its weight in the filled states and at the Fermi level can be too high.", "The f shell of La is empty in the free atom, so its count is mixed in from other states, and its weight in the filled states and at the Fermi level depends much on the projection."], "values": {"filled_shells": {"La 5d": {"electrons_per_atom": 2.0, "centre_eV": -1.7, "lower_mark_eV": -3.9, "upper_mark_eV": -0.2}, "La 4f": {"electrons_per_atom": 0.2, "centre_eV": -1.88, "lower_mark_eV": -3.6, "upper_mark_eV": -0.2}, "Zn 3d": {"electrons_per_atom": 9.9, "centre_eV": -7.08, "lower_mark_eV": -7.1, "upper_mark_eV": -7.0}, "N 2p": {"electrons_per_atom": 3.9, "centre_eV": -2.83, "lower_mark_eV": -3.7, "upper_mark_eV": -1.8}}, "states_at_the_fermi_level_per_eV_per_atom": 0.66, "mean_states_per_eV_per_atom_in_ranges_from_the_fermi_level": {"−1.5 to 0 eV": 0.65, "−0.3 to 0 eV": 0.77, "0 to 0.3 eV": 0.55, "0 to 1.5 eV": 0.76}, "shares_at_the_fermi_level_percent": {"La 5d": 68, "La 4f": 5, "N 2p": 2, "the rest": 24}, "states_at_the_fermi_level_per_eV_per_atom_of_its_element": {"La 5d": 0.81, "La 4f": 0.064, "Zn 3d": 0.009, "N 2p": 0.069}}, "structure": {"cell": {"a": 18.638, "b": 7.32, "c": 7.087}, "sites": [["La", "4b", 0.25, 0.1228, 0], ["La", "8c", 0.0118, 0.2453, 0.1502], ["La", "8c", 0.1399, 0.5478, 0.9191], ["Zn", "8c", 0.102, 0.5173, 0.3966], ["N", "4a", 0, 0, 0.4032], ["N", "4b", 0.25, 0.0865, 0.3463]], "relaxed_in": "r²SCAN+rVV10", "starting_structure": "a calculated one from the Alexandria database"}, "ground_state": {"method": "r²SCAN+rVV10", "program": "our DFT code", "energy_above_hull_meV_per_atom": 89, "magnetic_order": "none"}, "notes_on_the_results": {"notes": ["Within 1.5 eV of the Fermi level the density of states, per eV and atom and averaged over about 0.1 eV, is highest (1.22) at the upper end of that range. Within 1.5 eV of the Fermi level it is lowest (0.28) at the lower end of that range."]}, "run_times": {"this_property": ["Our DFT code, r²SCAN+rVV10 single point with density of states (18 atoms, 6×6×6 k-mesh, 10×10×10 k-mesh for the density of states): 2.8 min on 16 vCPUs (AMD EPYC)."]}}